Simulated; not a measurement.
{"series": "Sc on In's site in different crystals", "what_changes": "the host, in order of its band gap", "about": "These values are gathered from the members' own records, and the series may have further members that aren't given here. A pair of members is compared in the methods that have both. The methods disagree on it if two put it in opposite orders, each by more than any stated margin, and it's otherwise too close to tell if one is within that margin. Signs are counted likewise. A percentage is null where the mean size is within the margin. Agreement between methods doesn't show that they're right.", "quantities": [{"quantity": "the donor level, at which it stops being positive, in eV below the conduction-band bottom", "methods_and_checks": ["Each member is one guest atom in a supercell at one k-point, corrected for the cell's size, and usually by a larger cell in r²SCAN, which in narrow gaps has four. With VASP its structures were searched for in PBEsol and relaxed in r²SCAN, with rVV10 where that is named. The hybrids HSE06 and DD-RSH-CAM, in our DFT code, start mainly from those and from each other's, and r²SCAN's levels are set against HSE06's band edges, so the three aren't independent. Spin–orbit coupling is left out. Where an element has several sites, members may be on different ones. A value that isn't settled is left out, and the members' own records have further doubts. On 104 measured levels r²SCAN was 14% of the gap off on average, which passed our mark. It missed on 3d metals on a site and in Ge. On 105 measured levels HSE06 was 13% of the gap off on average, which passed our mark. It missed on 3d metals on a site, on interstitials and in Ge. On 98 measured levels DD-RSH-CAM was 16% of the gap off on average, which passed our mark. It missed on 3d metals on a site, on interstitials, in Ge, on single acceptors, on interstitial hydrogen and on 3d metals. The tests of the method as it's run here weren't blind: the calculation, and our rules for which values count, were refined after results on those cases had been seen, though nothing was fitted to them. In earlier blind tests against measurement, all three passed our mark on hydrogen and missed it on single donors, and r²SCAN passed it on 3d metals and missed it on single acceptors. A level in the gap is never negative, so the tally of signs says nothing here."], "members": [{"member": "InN (P6_3mc)", "note": "None was found in each method."}, {"member": "InSb (F-43m)", "note": "None was found in each method."}, {"member": "InAs (F-43m)", "note": "None was found in each method."}, {"member": "In3AlAs4 (P-43m)", "note": "None was found in each method."}, {"member": "InP (F-43m)", "note": "None was found in each method."}, {"member": "In2O3 (Ia-3)", "note": "It is (+2/0) in each method.", "r²SCAN": 2.04, "HSE06": 1.91, "DD-RSH-CAM": 2.12}, {"member": "ZnInGaO4 (R3m)", "note": "None is counted, though there may be one, in each method. It has no larger supercell."}, {"member": "InAl3As4 (P-43m)", "note": "None was found in each method."}, {"member": "InAlP2 (P-4m2)", "note": "None was found in each method."}, {"member": "InAl3P4 (P-43m)", "note": "None was found in each method."}, {"member": "InAl7N8 (Cm)", "note": "It rests on a trapped carrier's orbital in r²SCAN. None was found in HSE06.", "r²SCAN": 4.44, "DD-RSH-CAM": 4.95}], "agreement": {"margin": 0.05, "all methods": {"on_each_member's_sign": {"agree": 2, "disagree": 0}, "on_each_pair's_order": {"agree": 1, "disagree": 0}}, "DD-RSH-CAM against r²SCAN": {"on_each_member's_sign": {"agree": 2, "disagree": 0}, "on_each_pair's_order": {"agree": 1, "disagree": 0}, "mean_difference": 0.295, "mean_absolute_difference_as_percent_of_the_mean_size": 9.1, "mean_absolute_difference_in_changes_between_members_as_percent_of_their_mean_size": 17.9}}}, {"quantity": "formation energy from the elements at 0 K, with the Fermi level in mid-gap, in eV", "methods_and_checks": ["The guest comes from its element at 0 K, and any atom that it replaces returns to its own, so no compound limits their chemical potentials. The Fermi level is in the middle of HSE06's gap, and each method has its own lowest charge there. The elements have r²SCAN's structures and magnetic orders in each method, but for weak moments and moves worth under 0.05 eV, and any change that r²SCAN found in a larger supercell is added in each. Unless it's noted otherwise, the r²SCAN and rev-vdW-DF2 values are VASP's, shifted by our DFT code's difference from it on single points in r²SCAN. The HSE06 value comes from the same code and supercells as its levels, with no dispersion forces. The rev-vdW-DF2 value comes from single points in VASP on r²SCAN's structures and spins, at each charge within 0.5 eV of the lowest in r²SCAN. HSE06's and rev-vdW-DF2's formation energies haven't been checked against measurements."], "members": [{"member": "InN (P6_3mc)", "note": "HSE06's value rests on elemental Sc, and a hybrid is poorly suited to a metal with partly filled d bands.", "r²SCAN": -3.5, "HSE06": -3.68, "rev-vdW-DF2": -3.54}, {"member": "InSb (F-43m)", "note": "HSE06's value rests on elemental Sc, and a hybrid is poorly suited to a metal with partly filled d bands.", "r²SCAN+rVV10": -0.59, "HSE06": -0.6, "rev-vdW-DF2": -0.54}, {"member": "InAs (F-43m)", "note": "HSE06's value rests on elemental Sc, and a hybrid is poorly suited to a metal with partly filled d bands.", "r²SCAN+rVV10": -1.22, "HSE06": -1.24, "rev-vdW-DF2": -1.15}, {"member": "In3AlAs4 (P-43m)", "note": "HSE06's value rests on elemental Sc, and a hybrid is poorly suited to a metal with partly filled d bands.", "r²SCAN+rVV10": -1.2, "HSE06": -1.25, "rev-vdW-DF2": -1.14}, {"member": "InP (F-43m)", "note": "HSE06's value rests on elemental Sc, and a hybrid is poorly suited to a metal with partly filled d bands.", "r²SCAN+rVV10": -1.38, "HSE06": -1.46, "rev-vdW-DF2": -1.37}, {"member": "In2O3 (Ia-3)", "note": "HSE06's value rests on elemental Sc, and a hybrid is poorly suited to a metal with partly filled d bands.", "r²SCAN": -4.79, "HSE06": -5.08, "rev-vdW-DF2": -4.88}, {"member": "ZnInGaO4 (R3m)", "note": "HSE06's value rests on elemental Sc, and a hybrid is poorly suited to a metal with partly filled d bands. It has no larger supercell.", "r²SCAN": -4.68, "HSE06": -5.01, "rev-vdW-DF2": -4.76}, {"member": "InAl3As4 (P-43m)", "note": "HSE06's value rests on elemental Sc, and a hybrid is poorly suited to a metal with partly filled d bands.", "r²SCAN": -0.99, "HSE06": -1.04, "rev-vdW-DF2": -0.93}, {"member": "InAlP2 (P-4m2)", "note": "HSE06's value rests on elemental Sc, and a hybrid is poorly suited to a metal with partly filled d bands.", "r²SCAN": -1.26, "HSE06": -1.35, "rev-vdW-DF2": -1.25}, {"member": "InAl3P4 (P-43m)", "note": "HSE06's value rests on elemental Sc, and a hybrid is poorly suited to a metal with partly filled d bands.", "r²SCAN": -1.12, "HSE06": -1.22, "rev-vdW-DF2": -1.11}, {"member": "InAl7N8 (Cm)", "note": "HSE06's value rests on elemental Sc, and a hybrid is poorly suited to a metal with partly filled d bands.", "r²SCAN": -3.52, "HSE06": -3.67, "rev-vdW-DF2": -3.6}], "agreement": {"margin": 0.1, "all methods": {"on_each_member's_sign": {"agree": 11, "disagree": 0}, "on_each_pair's_order": {"agree": 48, "disagree": 0, "too_close_to_tell": 7}}, "rev-vdW-DF2 against HSE06": {"on_each_member's_sign": {"agree": 11, "disagree": 0}, "on_each_pair's_order": {"agree": 48, "disagree": 0, "too_close_to_tell": 7}, "mean_difference": 0.121, "mean_absolute_difference_as_percent_of_the_mean_size": 5.2, "mean_absolute_difference_in_changes_between_members_as_percent_of_their_mean_size": 3.3}, "r²SCAN against HSE06": {"on_each_member's_sign": {"agree": 7, "disagree": 0}, "on_each_pair's_order": {"agree": 19, "disagree": 0, "too_close_to_tell": 2}, "mean_difference": 0.17, "mean_absolute_difference_as_percent_of_the_mean_size": 5.7, "mean_absolute_difference_in_changes_between_members_as_percent_of_their_mean_size": 6.0}, "r²SCAN+rVV10 against HSE06": {"on_each_member's_sign": {"agree": 4, "disagree": 0}, "on_each_pair's_order": {"agree": 5, "disagree": 0, "too_close_to_tell": 1}, "mean_difference": 0.04, "mean_absolute_difference_as_percent_of_the_mean_size": 3.5, "mean_absolute_difference_in_changes_between_members_as_percent_of_their_mean_size": 9.3}}}]}